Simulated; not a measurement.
{"formula": "La(H2PO2)3·H2O", "space_group": "P-1", "property": "surface energy and band edges", "of": {"face": "(1 -1 0)", "termination": "H, with H2O at 0.62 Å, PO at 1.02 Å, 2 H at 1.29 Å, O at 1.48 Å, PO at 1.68 Å, H at 1.99 Å, LaP at 2.13 Å and 2 O at 2.26 Å beneath it as cut"}, "method": {"name": "r²SCAN+rVV10 on a slab, with HSE06 for the band edges that are marked so", "program": "dft", "known_error": "In our tests on ten faces, ionisation energies were on average 0.4 eV off in HSE06 and 0.8 in r²SCAN, and up to 1.1 and 1.7 too low (MgO), and seven faces' affinities 0.3 and 0.4 eV off on average, and up to 0.9 and 1.2; the surface energy is untested."}, "notes": ["Layers, chains or molecules can stay where the learned potential left them, with forces under the limit, so the outer atoms' moves are unsure.", "The cut isn't flat, but goes round some atoms.", "The slab is bare and stoichiometric. A learned potential (PET-OMat) chose its cut and starting positions, from which r²SCAN+rVV10 relaxed it, with its middle held. A reconstruction may have been missed.", "The remaining notes are on the crystal's structure and ground state.", "The gap in r²SCAN+rVV10 is typically 20 to 30% too narrow, by our tests."], "caution": "Some of these results are doubtful; see the notes after them.", "structure": {"cell": {"a": 7.145, "b": 7.957, "c": 8.731, "alpha": 109.88, "beta": 98.14, "gamma": 105.62}, "sites": [["La", "2i", 0.1554, 0.3156, 0.3743], ["H", "2i", 0.0575, 0.354, 0.8759], ["H", "2i", 0.1758, 0.9964, 0.5497], ["H", "2i", 0.1905, 0.792, 0.4672], ["H", "2i", 0.2276, 0.1691, 0.9146], ["H", "2i", 0.3537, 0.6525, 0.9204], ["H", "2i", 0.3702, 0.8848, 0.8314], ["H", "2i", 0.4486, 0.5672, 0.1255], ["H", "2i", 0.4529, 0.8622, 0.2522], ["P", "2i", 0.0345, 0.187, 0.9064], ["P", "2i", 0.3509, 0.6914, 0.7744], ["P", "2i", 0.4668, 0.7039, 0.2859], ["O", "2i", -0.0075, 0.221, 0.0774], ["O", "2i", 0.1353, 0.8692, 0.5502], ["O", "2i", 0.1167, 0.9783, 0.2432], ["O", "2i", 0.1485, 0.5703, 0.6482], ["O", "2i", 0.2865, 0.6322, 0.3477], ["O", "2i", 0.3252, 0.2419, 0.6037], ["O", "2i", 0.4712, 0.3391, 0.291]], "relaxed_in": "r²SCAN+rVV10", "starting_structure": "a calculated one from the Materials Project", "slab": {"atoms": 114, "thickness_A": 17.8, "surface_cell": {"a": 8.73, "b": 9.15, "gamma": 66.0}}}, "values": {"surface_energy_J_per_m2": 0.25, "ionisation_energy_eV": 7.14, "electron_affinity_eV": 1.41, "ionisation_energy_hse06_eV": 7.84, "electron_affinity_hse06_eV": 0.95, "gap_at_face_eV": 5.74, "tensile_surface_stress_averaged_over_directions_N_per_m": 0.2, "outer_atoms_move_out_from_slab_middle_A": {"H": 0.1}}, "ground_state": {"method": "r²SCAN+rVV10", "program": "dft", "energy_above_hull_meV_per_atom": 54, "magnetic_order": "none"}, "notes_on_the_results": {"notes": ["Relaxing moves H atoms by up to 1.1 Å, so the values are of a face that has rearranged, and may no longer end as it was cut.", "The cut breaks 2.7 La–O (2.58 Å) bonds per nm², besides 2.7 H···O (1.72 Å) hydrogen bonds, for the two new faces together."]}, "run_times": {"this_property": ["The learned potential PET-OMat, first guess at the structure, which DFT may not use (38 atoms): 16 s on 4 vCPUs (Intel Xeon).", "The learned potential PET-OMat, screening and relaxations of candidate slabs, 4 runs: from 3.8 min (at most 128 atoms, 1 face) to 27 min (at most 128 atoms, 13 faces) on 16 vCPUs, summing to 44 min.", "r²SCAN+rVV10 relaxation in a fixed cell, 6 runs (cell with vacuum): from 26 s (76 atoms, 4 k-points, 9 steps) to 2.9 min (114 atoms, 6 k-points, 9 steps) on 16 vCPUs, summing to 6.7 min.", "r²SCAN+rVV10 single point, 12 runs: from 9 s (38 atoms, 36 k-points) to 47 s (76 atoms, 9 k-points, cell with vacuum) on 16 vCPUs, summing to 4.5 min.", "r²SCAN+rVV10 single point with band energies, 5 runs: from 6 s (38 atoms, 12 k-points, bands at 1 k-point) to 67 s (114 atoms, 9 k-points, bands at 17 k-points, cell with vacuum) on 16 vCPUs (AMD EPYC), summing to 3.1 min.", "HSE06 single point with band energies (38 atoms, 12 k-points, bands at 3 k-points): 23 s on 16 vCPUs (AMD EPYC).", "HSE06 single point, 3 runs (76 atoms, 4 k-points, cell with vacuum): 50 to 72 s each on 16 vCPUs, summing to 3.2 min.", "Together these used 16 vCPU-hours.", "These runs were for 3 cuts of its faces together."]}}